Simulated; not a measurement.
{"formula": "Zr3Ni2In3", "space_group": "P-62m", "property": "orbital make-up of the electronic states", "method": {"name": "r²SCAN, with Löwdin's projections of the states", "program": "our DFT code", "known_error": "In our tests on 61 crystals, our DFT code and VASP agreed within 0.05 eV on a centre and 1 point on a share nine times in ten, but another choice of orbitals often changes a share by 10 to 60% of itself, and typically moves a centre by 0.1 eV, or by 0.3 for an early metal's d and 0.7 for a metal's p."}, "notes": ["Our DFT code projects the states on free atoms' orbitals, made orthogonal by Löwdin's method, and our own script averages over energy, so counts and shares are approximate.", "A shell's centre is the mean energy of the middle 80% of its filled states, over all its element's atoms, and its marks are the means around their 10% and 90% points. Its count includes its share of the bonds, so a formally empty shell has one too.", "Energies are from the Fermi level, and states are counted down to −12 eV, or −17 for Zr 4d, In 5s and In 5p. A shell may have gaps between its marks, so its centre is a mean and needn't be a level. Weight in a distant band can pull a mark far out, and the centre too.", "Densities of states are of both spins, and are converged to about 5%, except beside narrow peaks and in dips. Those at the Fermi level are averaged over about 0.1 eV, so beside a steep edge they take in its tail.", "The rest of the states lies in shells that aren't named, such as most elements' outer s, or in no orbital, as between the atoms. Most metals' empty p shells aren't projected on, so their neighbours' counts and shares take in part of that weight.", "These states are calculated without spin–orbit coupling, which would split In 5p."], "structure": {"cell": {"a": 7.218, "c": 3.384}, "sites": [["Zr", "3f", 0.4209, 0, 0], ["Ni", "2d", "1/3", "2/3", 0.5], ["In", "3g", 0.7626, 0, 0.5]], "relaxed_in": "r²SCAN", "starting_structure": "a calculated one from the Alexandria database"}, "values": {"filled_shells": {"Zr 4d": {"electrons_per_atom": 3.1, "centre_eV": -2.24, "lower_mark_eV": -5.0, "upper_mark_eV": -0.4}, "Ni 3d": {"electrons_per_atom": 8.8, "centre_eV": -2.36, "lower_mark_eV": -3.2, "upper_mark_eV": -1.4}, "In 5s": {"electrons_per_atom": 1.1, "centre_eV": -6.29, "lower_mark_eV": -8.5, "upper_mark_eV": -2.7}, "In 5p": {"electrons_per_atom": 2.3, "centre_eV": -2.92, "lower_mark_eV": -6.5, "upper_mark_eV": -0.7}}, "states_at_the_fermi_level_per_eV_per_atom": 0.65, "mean_states_per_eV_per_atom_in_ranges_from_the_fermi_level": {"−1.5 to 0 eV": 0.65, "−0.3 to 0 eV": 0.57, "0 to 0.3 eV": 0.92, "0 to 1.5 eV": 0.7}, "shares_at_the_fermi_level_percent": {"Zr 4d": 56, "Ni 3d": 22, "In 5p": 12, "In 5s": 2, "the rest": 8}, "states_at_the_fermi_level_per_eV_per_atom_of_its_element": {"Zr 4d": 0.98, "Ni 3d": 0.57, "In 5s": 0.027, "In 5p": 0.21}}, "ground_state": {"method": "r²SCAN", "program": "our DFT code", "energy_above_hull_meV_per_atom": 34, "magnetic_order": "none"}, "notes_on_the_results": {"notes": ["Within 1.5 eV of the Fermi level the density of states, per eV and atom and averaged over about 0.1 eV, is highest (1.05) at +0.20 eV. It stays above half of that from −0.28 to +0.38 eV. Within 1.5 eV of the Fermi level it is lowest (0.20) at +0.55 eV."]}, "run_times": {"this_property": ["Our DFT code, r²SCAN single point with density of states (8 atoms, 396 k-points, 2,299-point k-mesh for the density of states): 83 s on 4 vCPUs (AMD EPYC)."]}}